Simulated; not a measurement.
{"formula": "Zn5Ga2", "space_group": "Ibam", "property": "electric field gradients and quadrupole couplings", "method": {"name": "r²SCAN", "program": "dft", "known_error": "In our tests on 74 crystals, 83 quadrupole couplings of various elements lay typically 10% from the measured ones, and within 25% four times in five, though small ones can be far off."}, "notes": ["The gradients are for atoms at rest. Vzz is the tensor's principal value of largest size. A coupling is the size of eQVzz/h, for the isotope's tabulated quadrupole moment Q (Stone, IAEA, INDC(NDS)-0833, 2021). A site's number counts its element's sites in the structure's order."], "caution": "Some of these results are doubtful; see the notes after them.", "values": {"sites": {"Zn1": {"Vzz_1e21_V_per_m2": -3.2, "asymmetry": 0.81, "isotope": "67Zn", "quadrupole_coupling_size_MHz": 9.44, "highest_NQR_line_MHz": 2.58}, "Zn2": {"Vzz_1e21_V_per_m2": -4.81, "asymmetry": 0.25, "isotope": "67Zn", "quadrupole_coupling_size_MHz": 14.2, "highest_NQR_line_MHz": 4.2}, "Zn3": {"Vzz_1e21_V_per_m2": 0.97, "asymmetry": 0.25, "isotope": "67Zn", "quadrupole_coupling_size_MHz": 2.86, "highest_NQR_line_MHz": 0.849}, "Ga": {"Vzz_1e21_V_per_m2": 1.08, "asymmetry": 0.87, "Vzz_axis": "towards a neighbouring Zn", "isotope": "69Ga", "quadrupole_coupling_size_MHz": 4.48, "highest_NQR_line_MHz": 2.51}}}, "structure": {"cell": {"a": 6.443, "b": 13.706, "c": 5.048}, "sites": [["Zn", "4a", 0, 0, 0.25], ["Zn", "8g", 0, 0.2527, 0.25], ["Zn", "8j", 0.2617, 0.3708, 0], ["Ga", "8j", 0.1512, 0.5724, 0]], "relaxed_in": "r²SCAN", "starting_structure": "a guess, made by putting other elements into another crystal's structure, and relaxing or resizing it with learned potentials"}, "ground_state": {"method": "r²SCAN", "program": "dft", "energy_above_hull_meV_per_atom": 80, "magnetic_order": "none"}, "notes_on_the_results": {"notes": ["At Ga, a coarser mesh of k-points changes the gradient by 8%.", "By Löwdin's projections, Ga's p orbital along the axis of Vzz holds 0.95 electrons, and the two across it 0.89 each on average. These counts move charge from anions to cations, so they compare only between sites with like neighbours, and to about 0.03 electron. In our tests an imbalance of under 0.2 electron followed the gradient poorly.", "At Zn1, Zn2 and Zn3, a coarser mesh of k-points may change the gradient by up to a quarter, or by 0.04 × 10²¹ V/m² where it is small.", "Where the asymmetry is near 1, Vzz's sign and axis say little.", "The remaining notes are on the crystal's structure and ground state.", "Another structure of this formula, one from Alexandria in space group I4/mmm, lies 17 meV per atom below the crystal."]}, "run_times": {"this_property": ["r²SCAN single point with electric field gradients, 2 runs (14 atoms): 13 s (432 k-points) and 48 s (960 k-points) on 16 vCPUs (Intel Xeon).", "r²SCAN single point (14 atoms, 432 k-points): 25 s on 16 vCPUs (Intel Xeon).", "Together these used 23 vCPU-minutes."]}}